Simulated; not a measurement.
{"material": "amorphous SiO₂/largely crystalline HfO₂ with an oxide layer of 50% Ra and 50% Yb", "family": "dipole layers between amorphous silica and largely crystalline hafnia", "design": {"dopant": "Yb", "codopant": "Ra", "share": 50}, "added_cations_1e14_per_cm2": {"Ra": 3.63, "Yb": 3.63}, "method": "Learned potentials made this structure. NEP89 quenched the two films, and PET-MAD relaxed them, and then, with every mass set to 25 u, melted the middle of the stack at 5000 K, held it at 3200 K for 4.5 ps, cooled it to 1400 K in 9 ps and then to 100 K, and relaxed it. r²SCAN in VASP at 420 eV (PAW, Γ point, dipole correction) then relaxed it for up to 12 steps, towards 0.12 eV/Å. Atoms tagged 0 stayed where the potentials put them, and those tagged 2 moved as one body. A threshold shift is the vacuum step of a blank, which is the same stack with a layer of HfO₂, less this stack's. The learned potential is poor for open 4f shells, so it melted Lu in place of Yb, and only the DFT relaxation tells the two apart. There Yb is trivalent, with its 4f electrons held in the core, so their levels are left out of the gap. Our DFT code has no PAW file of Eu, Gd or Yb with 4f in the core, so VASP calculated these cells. The undoped ones are our DFT code's.", "check_against_measurements": "This method missed its check: for six elements, differences between mean shifts were 0.32 V off, where 0.25 was allowed and predicting no change gives 0.44. That supports a large change's direction, and not its size. The other quantities are unchecked. No measured shift was compared for Ra. No measured shift was compared for Yb.", "limits": "There is no silicon channel, gate metal or fixed charge, and the layer was put at the interface by hand. The potentials have no explicit long-range electrostatics. PET-MAD's energies favour large dipoles more than r²SCAN's do, so it probably exaggerates differences between layers. The slab's free faces can set its gap. The melt's height is fixed by an assumed volume for each oxide, which the added thickness mostly repeats.", "note": "This is one small glass. Its step scatters from glass to glass by 0.6 to 1.2 V, depending on the layer, so only the mean of many is a prediction. A state's shares are of its weight inside VASP's PAW spheres, and another division would give other shares.", "zero_of_the_shifts": "The blank only adds HfO₂ to HfO₂, which should shift nothing, yet its vacuum step lies 0.26 ± 0.05 V from that of the stack with no layer, for an unknown cause. So the zero of these shifts is unsure by about that much, and those from the blank were mostly more negative than the measured ones.", "threshold_shift_of_all_cells_V": {"mean": -0.791, "standard_error": 0.085, "cells": 128, "mean_from_the_stack_with_no_layer": -0.526}, "r2SCAN": {"vacuum_step_hafnia_less_silica_eV": 0.337, "slab_gap_eV": 3.361, "highest_filled_state_shares": {"O": 0.91, "Si": 0.0, "Hf": 0.04, "Yb": 0.04, "Ra": 0.01}, "lowest_empty_state_shares": {"O": 0.59, "Si": 0.32, "Hf": 0.01, "Yb": 0.08, "Ra": 0.01}, "threshold_shift_V": -2.032, "largest_force_left_eV_per_angstrom": 0.848, "dopants": {"Ra": {"effective_coordination_number": 6.72, "oxygen_bond_angstrom": 2.856, "share_of_its_oxygens_on_Si": 0.12, "share_of_its_oxygens_on_Hf": 0.92}, "Yb": {"effective_coordination_number": 4.86, "oxygen_bond_angstrom": 2.203, "share_of_its_oxygens_on_Si": 0.44, "share_of_its_oxygens_on_Hf": 0.61}}, "Si_O_Si_bridges": 42, "oxygens_on_one_Si": 11, "O_O_bonds": 0}, "structure_from_the_learned_potentials": {"cell_angstrom": [10.5, 10.5, 30.0], "elements": "O O O O O Si Si O O O O O O O Si O O Si O O O Si Si Si Si O O Si O O O Si O Si O O O O O O O Si O O O Si O Si O O Si Si O O Si O Si O O Si Si O O O Si O Si O O Si O Si O O O O Hf Hf O Hf Hf O O O O O O O O Hf O O Hf Hf O Hf O Hf Hf O O O Hf O Hf Hf O Hf O Hf O O O O Hf O Hf Hf O Hf O Hf O Hf O O O O O O O O O O O O O O O Hf Hf Hf O O O O O Yb O O Ra O O O Ra O Yb Ra O Ra Yb Yb", "tags": "000100001100000111100001011101001111100100100110101111101101001110011110211212212211111222212122211111211222112122121222111211122212112221212112111111111111111111", "positions_angstrom": [[8.595, 2.858, 5.413], [7.49, 2.323, 7.724], [4.572, 2.184, 8.008], [5.404, 8.077, 12.742], [8.938, 7.068, 8.665], [7.246, 3.088, 6.314], [4.482, 1.883, 6.419], [7.182, 4.684, 6.597], [7.827, 3.344, 12.027], [4.286, 0.162, 9.927], [0.291, 10.341, 8.078], [3.583, 8.041, 5.962], [9.866, 8.601, 6.372], [5.073, 6.066, 6.526], [10.054, 2.414, 6.016], [3.555, 0.261, 13.044], [1.783, 6.196, 12.761], [4.675, 1.696, 9.564], [3.577, 2.538, 10.383], [5.875, 2.416, 5.735], [7.478, 7.368, 6.563], [3.532, 6.531, 6.566], [8.811, 2.454, 8.646], [5.604, 8.109, 11.223], [6.568, 6.095, 7.1], [8.888, 3.727, 9.636], [1.981, 9.082, 10.504], [4.52, 1.25, 13.862], [2.935, 6.519, 8.086], [3.579, 5.086, 10.04], [10.207, 0.818, 5.678], [3.209, 9.513, 6.549], [5.338, 4.108, 11.664], [0.53, 8.792, 11.231], [0.518, 9.566, 12.61], [3.533, 2.445, 14.461], [8.987, 1.148, 9.562], [2.65, 5.409, 5.752], [6.499, 6.269, 8.721], [6.114, 2.008, 10.331], [4.184, 0.282, 6.174], [2.167, 3.931, 6.293], [1.119, 5.477, 10.045], [8.343, 9.506, 8.19], [10.048, 2.59, 7.626], [7.693, 6.786, 9.683], [1.382, 4.19, 14.582], [9.527, 10.202, 9.088], [10.077, 4.682, 11.987], [0.786, 3.398, 5.589], [3.806, 3.946, 11.135], [2.232, 3.144, 13.695], [9.825, 9.401, 10.385], [4.381, 8.15, 10.23], [0.756, 5.901, 11.608], [2.064, 4.099, 7.927], [3.366, 9.339, 9.718], [5.116, 0.426, 15.112], [1.741, 9.798, 5.954], [8.724, 4.358, 11.091], [8.673, 8.107, 7.396], [3.147, 9.31, 8.151], [10.481, 7.288, 11.34], [8.809, 6.481, 14.795], [8.189, 7.959, 15.022], [3.262, 2.797, 5.888], [2.335, 5.307, 8.998], [7.02, 8.05, 10.513], [5.763, 1.901, 13.004], [6.288, 2.793, 11.765], [9.034, 8.37, 16.427], [0.245, 10.005, 6.488], [4.016, 2.705, 24.52], [5.355, 1.05, 18.707], [5.488, 7.372, 18.681], [1.574, 2.704, 24.58], [1.037, 1.018, 20.285], [2.724, 4.453, 24.155], [9.224, 7.953, 22.566], [8.933, 0.182, 15.447], [0.135, 6.203, 23.056], [9.264, 9.708, 24.516], [7.772, 3.899, 19.48], [0.449, 0.267, 15.456], [3.963, 7.509, 16.123], [5.055, 9.605, 20.883], [2.466, 8.796, 14.605], [9.264, 2.708, 24.519], [6.822, 2.706, 24.573], [2.723, 0.953, 24.154], [6.504, 0.956, 22.755], [5.355, 6.124, 20.911], [7.97, 4.455, 24.147], [3.802, 4.271, 20.378], [1.574, 9.702, 24.579], [0.137, 2.705, 23.05], [9.226, 0.962, 22.562], [1.652, 10.432, 13.853], [4.251, 0.961, 20.286], [10.484, 9.792, 20.921], [5.184, 2.761, 20.942], [0.263, 1.076, 18.558], [2.723, 7.952, 24.156], [7.786, 6.392, 17.766], [1.37, 6.302, 19.352], [5.385, 6.206, 23.046], [6.499, 4.456, 22.756], [7.97, 7.954, 24.148], [8.193, 6.281, 20.569], [6.74, 5.699, 19.334], [3.976, 0.956, 22.568], [0.13, 6.2, 20.972], [6.823, 6.206, 24.572], [4.016, 9.708, 24.526], [9.402, 4.523, 20.413], [3.975, 7.959, 22.569], [9.338, 8.04, 20.437], [7.973, 0.956, 24.146], [1.252, 0.954, 22.764], [0.139, 9.703, 23.049], [2.836, 6.129, 20.796], [9.586, 6.118, 16.782], [5.1, 4.614, 18.673], [5.386, 2.705, 23.047], [8.584, 1.947, 14.722], [7.721, 0.218, 17.011], [10.398, 2.747, 20.88], [1.25, 4.456, 22.769], [1.576, 6.203, 24.587], [4.019, 6.206, 24.523], [2.613, 10.384, 19.789], [6.824, 9.706, 24.574], [2.933, 7.554, 18.753], [2.688, 2.507, 20.178], [9.221, 4.461, 22.564], [3.972, 4.459, 22.566], [9.264, 6.205, 24.528], [3.587, 4.962, 15.992], [1.252, 7.95, 22.767], [4.215, 7.751, 20.375], [5.385, 9.706, 23.05], [4.006, 6.073, 17.522], [7.909, 9.019, 19.582], [6.501, 7.956, 22.757], [1.049, 6.556, 16.573], [7.991, 5.768, 10.879], [9.59, 4.262, 16.099], [4.737, 8.814, 14.684], [8.44, 9.273, 14.098], [6.624, 8.056, 15.506], [7.897, 1.123, 20.013], [10.366, 4.98, 18.666], [1.112, 2.009, 13.418], [2.816, 3.869, 12.38], [6.148, 2.43, 16.743], [2.626, 4.86, 18.627], [9.753, 3.567, 14.164], [1.343, 3.121, 17.204], [0.012, 7.754, 18.846], [1.563, 9.332, 17.396], [7.133, 8.602, 17.647], [2.321, 6.374, 14.883]]}, "structure_after_r2SCAN": {"cell_angstrom": [10.5, 10.5, 30.0], "elements": "O O O O O Si Si O O O O O O O Si O O Si O O O Si Si Si Si O O Si O O O Si O Si O O O O O O O Si O O O Si O Si O O Si Si O O Si O Si O O Si Si O O O Si O Si O O Si O Si O O O O Hf Hf O Hf Hf O O O O O O O O Hf O O Hf Hf O Hf O Hf Hf O O O Hf O Hf Hf O Hf O Hf O O O O Hf O Hf Hf O Hf O Hf O Hf O O O O O O O O O O O O O O O Hf Hf Hf O O O O O Yb O O Ra O O O Ra O Yb Ra O Ra Yb Yb", "tags": "000100001100000111100001011101001111100100100110101111101101001110011110211212212211111222212122211111211222112122121222111211122212112221212112111111111111111111", "positions_angstrom": [[8.595, 2.858, 5.413], [7.49, 2.323, 7.724], [4.572, 2.184, 8.008], [5.497, 7.918, 12.781], [8.938, 7.068, 8.665], [7.246, 3.088, 6.314], [4.482, 1.883, 6.419], [7.182, 4.684, 6.597], [7.884, 3.316, 11.962], [4.261, 0.183, 9.906], [0.291, 10.341, 8.078], [3.583, 8.041, 5.962], [9.866, 8.601, 6.372], [5.073, 6.066, 6.526], [10.054, 2.414, 6.016], [3.92, 0.07, 13.098], [1.778, 6.164, 12.794], [4.678, 1.703, 9.577], [3.608, 2.572, 10.396], [5.875, 2.416, 5.735], [7.478, 7.368, 6.563], [3.532, 6.531, 6.566], [8.811, 2.454, 8.646], [5.625, 8.068, 11.262], [6.568, 6.095, 7.1], [8.93, 3.743, 9.601], [1.977, 9.068, 10.466], [4.744, 1.188, 13.92], [2.935, 6.519, 8.086], [3.593, 5.094, 10.024], [10.207, 0.818, 5.678], [3.209, 9.513, 6.549], [5.451, 4.125, 11.563], [0.552, 8.789, 11.249], [0.632, 9.465, 12.665], [3.673, 2.323, 14.472], [8.976, 1.144, 9.548], [2.65, 5.409, 5.752], [6.499, 6.269, 8.721], [6.14, 1.974, 10.302], [4.184, 0.282, 6.174], [2.167, 3.931, 6.293], [1.133, 5.464, 10.044], [8.343, 9.506, 8.19], [10.048, 2.59, 7.626], [7.699, 6.78, 9.694], [1.436, 3.944, 14.519], [9.527, 10.202, 9.088], [10.115, 4.693, 11.966], [0.786, 3.398, 5.589], [3.884, 3.981, 11.139], [2.373, 2.966, 13.618], [9.859, 9.443, 10.406], [4.403, 8.197, 10.275], [0.774, 5.896, 11.619], [2.064, 4.099, 7.927], [3.37, 9.347, 9.726], [5.431, 0.414, 15.162], [1.741, 9.798, 5.954], [8.78, 4.344, 11.08], [8.673, 8.107, 7.396], [3.147, 9.31, 8.151], [10.507, 7.28, 11.296], [9.071, 6.273, 14.702], [8.536, 7.794, 15.018], [3.262, 2.797, 5.888], [2.335, 5.307, 8.998], [7.026, 8.042, 10.507], [5.891, 1.922, 12.996], [6.357, 2.783, 11.728], [9.402, 8.117, 16.419], [0.245, 10.005, 6.488], [4.436, 2.628, 24.563], [5.778, 0.932, 18.764], [5.853, 7.333, 18.738], [1.994, 2.627, 24.624], [1.484, 0.951, 20.341], [3.144, 4.377, 24.198], [9.644, 7.876, 22.61], [9.254, 0.274, 15.209], [0.555, 6.126, 23.1], [9.685, 9.632, 24.56], [8.181, 3.854, 19.566], [0.744, 0.25, 15.354], [4.26, 7.501, 16.202], [5.487, 9.525, 20.947], [2.785, 8.667, 14.547], [9.684, 2.631, 24.562], [7.243, 2.629, 24.617], [3.143, 0.876, 24.197], [6.924, 0.879, 22.799], [5.785, 6.083, 20.969], [8.39, 4.378, 24.191], [4.227, 4.171, 20.419], [1.994, 9.625, 24.622], [0.557, 2.628, 23.094], [9.646, 0.885, 22.606], [1.929, 10.307, 13.775], [4.683, 0.87, 20.337], [10.911, 9.69, 20.961], [5.598, 2.693, 20.99], [0.704, 1.011, 18.638], [3.143, 7.875, 24.2], [8.091, 6.365, 17.84], [1.816, 6.206, 19.458], [5.805, 6.129, 23.09], [6.919, 4.379, 22.8], [8.39, 7.878, 24.192], [8.634, 6.223, 20.592], [7.134, 5.643, 19.418], [4.396, 0.879, 22.612], [0.562, 6.139, 21.044], [7.243, 6.129, 24.615], [4.436, 9.631, 24.569], [9.815, 4.453, 20.483], [4.395, 7.883, 22.613], [9.763, 7.972, 20.477], [8.393, 0.879, 24.189], [1.672, 0.878, 22.808], [0.559, 9.626, 23.093], [3.286, 6.037, 20.865], [9.997, 6.129, 17.106], [5.498, 4.584, 18.696], [5.806, 2.628, 23.091], [8.847, 2.103, 14.661], [8.221, 0.112, 16.846], [10.818, 2.68, 20.949], [1.67, 4.379, 22.812], [1.996, 6.126, 24.63], [4.439, 6.129, 24.566], [3.045, 10.296, 19.846], [7.244, 9.629, 24.618], [3.288, 7.492, 18.827], [3.125, 2.427, 20.218], [9.641, 4.385, 22.607], [4.392, 4.383, 22.61], [9.685, 6.128, 24.571], [3.87, 4.947, 16.009], [1.672, 7.873, 22.811], [4.622, 7.699, 20.417], [5.805, 9.63, 23.094], [4.35, 6.021, 17.56], [8.376, 8.935, 19.563], [6.921, 7.88, 22.801], [1.407, 6.44, 16.535], [8.022, 5.746, 10.857], [9.797, 4.292, 16.4], [5.033, 8.761, 14.744], [8.775, 9.116, 14.089], [6.964, 7.944, 15.512], [8.348, 1.034, 20.085], [10.792, 4.927, 18.766], [1.571, 1.709, 13.039], [3.033, 3.933, 12.478], [6.622, 2.41, 16.838], [3.023, 4.79, 18.685], [9.737, 4.034, 14.42], [1.678, 3.078, 17.16], [0.327, 7.532, 18.82], [1.829, 9.245, 17.379], [7.541, 8.55, 17.656], [2.619, 6.335, 14.882]]}, "run_times": ["melt and quench of 2 cells with the learned potential PET-MAD, 64 runs (162 atoms): 2,057 to 6,083 s each on 4 vCPUs (AMD EPYC, Intel Xeon).", "r²SCAN relaxation in VASP, 128 runs (162 atoms): 1,213 to 7,098 s each on 16 vCPUs (AMD EPYC, Intel Xeon).", "HSE06 single point in VASP, 4 runs (162 atoms): 1,849 to 2,240 s each on 16 vCPUs (AMD EPYC, Intel Xeon)."]}